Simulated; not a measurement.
{"formula": "AgMgNiF6", "space_group": "C2/c", "property": "band gap and magnetic moments under pressure", "method": {"name": "r²SCAN+U (U = 2.4 eV on Ni), from cells of slightly less and more volume with the shape and atoms relaxed, at 0 K", "program": "dft", "known_error": "In our tests of r²SCAN on nine mostly stiff crystals without moments, the gap's dE/d ln V was on average 1.0 eV from the measured one and its dE/dP 7 meV per GPa, though a soft crystal's error per GPa can be many times that, and those tests say nothing of a magnet's slopes."}, "notes": ["The remaining notes are on the crystal's structure and ground state.", "r²SCAN+U can choose the wrong magnetic order, or give one to a crystal that really has none."], "caution": "The crystal's structure or ground state is in some doubt; see the notes after the results.", "values": {"gap_slope_with_pressure_meV_per_GPa": -18.5, "gap_slope_with_log_volume_eV": 1.43, "least_direct_gap_slope_with_log_volume_eV": 1.57, "log_moment_slope_with_log_volume": 0.01, "hydrostatic_bulk_modulus_GPa": 77.5}, "structure": {"cell": {"a": 5.15, "b": 9.064, "c": 9.491, "beta": 92.06}, "sites": [["Ag", "4a", 0, 0, 0], ["Mg", "4e", 0, 0.3154, 0.25], ["Ni", "4e", 0, 0.6491, 0.25], ["F", "8f", 0.1566, 0.4826, 0.3625], ["F", "8f", 0.1797, 0.1557, 0.366], ["F", "8f", 0.1903, 0.1999, 0.8585]], "relaxed_in": "r²SCAN+U (U = 2.4 eV on Ni)", "starting_structure": "a calculated one from the Alexandria database"}, "ground_state": {"method": "r²SCAN+U", "program": "dft", "energy_above_hull_meV_per_atom": 45, "band_gap_eV": 0.52, "magnetic_order": "ferrimagnetic", "kind_of_order_is_decided_in_this_method": false}, "notes_on_the_results": {"notes": ["With 2% less and more volume (steps of 0.02 in ln V), and the shape and atoms relaxed, in the same magnetic order, the pressure changes by +1.63 and −1.47 GPa, which is a bulk modulus of 77.5 GPa. Each 1% of volume changes a by 0.14%, b by 0.22% and c by 0.64%, and the angles too.", "The r²SCAN+U gap changes by −30 meV when squeezed and by +28 meV when stretched, so dE/d ln V is 1.43 eV and dE/dP is −18.5 meV per GPa.", "The least direct gap changes by −33 meV when squeezed and by +30 meV when stretched, so its dE/d ln V is 1.57 eV and its dE/dP is −20.2 meV per GPa.", "The integral of the spin density's size, which is 0.31 μB per atom, changes by −0.03% when squeezed and by 0.00% when stretched, so d ln m/d ln V is 0.01. The net moment doesn't change.", "The remaining notes are on the crystal's structure and ground state.", "The crystal's relaxation began in space group P-31c with 18 atoms in the primitive cell, and didn't keep that symmetry.", "The magnetic order is undecided, since the lowest states are too close to rank with confidence.", "The gap depends on the order: in r²SCAN+U and on the same k-points, another state, with opposed spins and no net moment, has a gap that is 0.16 eV wider.", "The crystal has moments on Ag, which has no U, and in our tests on such compounds the gap in r²SCAN+U was typically a third of HSE06's."]}, "run_times": {"this_property": ["r²SCAN+U relaxation in a fixed cell, 9 runs (36 atoms, 90 k-points, spin-polarised): from 63 s (2 steps) to 1.8 min (5 steps) on 16 vCPUs (AMD EPYC), summing to 13 min.", "r²SCAN+U single point, 3 runs (18 atoms, 160 k-points, spin-polarised): 16 to 18 s each on 16 vCPUs (AMD EPYC), summing to 52 s.", "r²SCAN+U single point with band energies, 3 runs (18 atoms, 160 k-points, spin-polarised): from 16 s to 21 s (both of those: bands at 60 k-points) on 16 vCPUs (AMD EPYC), summing to 57 s.", "Together these used 4.0 vCPU-hours."]}}